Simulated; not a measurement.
{"formula": "Sc2Re3Al", "space_group": "P6_3/mmc", "property": "optical response and colour of a metal", "method": {"name": "r²SCAN", "program": "dft", "known_error": "In our tests on 21 metals, its reflectance near 633 nm missed the measured one by 4 percentage points in the median, but by 19 to 28 in copper, TiN and AuAl₂, and in an earlier test by 38 in VN."}, "notes": ["The spectrum is that of independent particles, without local fields or spin–orbit coupling. The free electrons' damping isn't calculated, but taken as 0.1 eV. The transitions between bands are smeared by 0.1 eV, and their lifetimes, which would smooth peaks and dips, are left out.", "A reflectance is a flat surface's at normal incidence, and the colour is that of its mirror reflection in daylight. They and ε are means over polarisations. The film is free-standing and has that mean ε, and the sunlight is AM1.5G. The sphere is far smaller than the wavelength, and a value for a range is a mean over photon energy. The dip is the lowest clear local minimum from 390 to 750 nm, and its place is only rough.", "The lowest plasmon is taken as the first energy at which ε₁ rises through zero with an ε₂ under 2, or under 5 if that zero is sharp. The strongest peak of energy loss can lie far higher. Over 8 eV ε₁ often grazes zero, so the plasmon can be many eV wide, and another zero could have counted. Its energy hasn't been tested against measurement."], "structure": {"cell": {"a": 5.22, "c": 8.665}, "sites": [["Sc", "4f", "1/3", "2/3", 0.0664], ["Re", "6h", 0.8292, 0.6584, 0.25], ["Al", "2a", 0, 0, 0]], "relaxed_in": "r²SCAN", "starting_structure": "a calculated one from the Open Quantum Materials Database"}, "values": {"unscreened_plasma_energy_of_free_electrons_eV": 4.4, "least_unscreened_plasma_energy_over_polarisations_eV": 3.58, "polarisation_of_plasmon_and_onset": "across c", "lowest_plasmon_eV": 19.48, "interband_onset_eV": null, "reflectance_percent": {"450 nm": 56, "550 nm": 59, "633 nm": 56, "650 nm": 56}, "permittivity_at_633_nm": {"ε1": 8.8, "ε2": 30}, "dip_in_reflectance": {"wavelength_nm": 720, "reflectance_percent": 53}, "interband_ε2": {"0.5 eV": 58, "0.75 eV": 33, "1 eV": 25, "1.25 eV": 27, "1.5 eV": 24, "2 eV": 30, "3 eV": 20, "5 eV": 9.2}, "colour_CIELAB": {"L*": 81, "a*": -2, "b*": 2, "C*": 3}, "sunlight_absorbed_by_an_opaque_piece_percent": 42, "daylight_through_a_10_nm_film_percent": 15, "width_of_hyperbolic_range_eV": 0.0, "absorption_of_a_small_sphere_in_water_um2_per_um3": {"400 to 700 nm": 11, "700 to 1350 nm": 4.7}, "mean_interband_ε2_from_800_to_2500_nm": 31}, "ground_state": {"method": "r²SCAN", "program": "dft", "energy_above_hull_meV_per_atom": 0, "magnetic_order": "none"}, "notes_on_the_results": {"notes": ["The free electrons' plasma energy is 4.40 eV (4.8 across c and 3.6 along c). The plasmon is given for light polarised across c, where the crystal conducts best. That polarisation's ε₁ first rises through zero at 1.11 eV, but with an ε₂ of 30 that is too damped to count as a plasmon. The lowest zero that is sharp, or has little loss, is the plasmon at 19.48 eV.", "Up to 8 eV, the mean ε₂ of the transitions between bands has a local peak of 30 at 2.1 eV. For light polarised across c, the ε₂ of the transitions between bands is already over 1 at 0.3 eV, the lowest energy that is looked at, so no onset is given. A clear window, in which it stays under 1 just above the plasmon, is looked for only where the plasmon lies under 5 eV.", "At 633 nm, depending on the polarisation, it reflects 56% across c and 58% along c, a contrast of 2 points.", "The absorption of a small sphere of it in water has no strong, clear peak between 0.5 and 5 eV, but rises to 59 μm² per μm³ by 5 eV. The sphere's plasmon needs ε₁ near −3.5 and a small ε₂.", "From 2.28 eV to 2.75 eV, ε₁ is negative for one polarisation and positive for another, and that is the widest of several such stretches. But to count as hyperbolic it has to be larger in size than ε₂ in both, and no such range is 0.05 eV wide. Within that stretch it comes nearest at 2.58 eV, where ε is −1.5 + 22i across c and 1.4 + 22i along c."]}, "run_times": {"this_property": ["r²SCAN single point with independent-particle optics (12 atoms, 405 k-points, 182 bands, k·p interpolation between the k-points): 2.6 min on 4 vCPUs (Intel Xeon)."]}}